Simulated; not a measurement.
{"formula": "Sn2(OH)2Cl6·5H2O", "space_group": "C2/c", "property": "band gap", "method": {"name": "HSE06, without phonons or spin–orbit coupling, but for the values that name the coupling", "program": "dft", "known_error": "In our tests on crystals of molecules or rare-gas atoms, HSE06's gap was 2 to 4.6 eV narrower than our G₀W₀'s and 3.8 narrower than one measured band gap, though 0.3 above one edge of absorption."}, "notes": ["The change that spin–orbit coupling makes to the gap is from HSE06 made self-consistent with it.", "If this is a halide perovskite, its gap with the coupling is far too narrow: in our tests by 0.5 eV with germanium, and in static cubic cells by 1.1 to 2.1 with tin and 1.5 with lead.", "Coordinates of k are in the reciprocal axes of the conventional cell."], "structure": {"cell": {"a": 12.204, "b": 7.137, "c": 16.81, "beta": 94.28}, "sites": [["Sn", "8f", 0.218, 0.1419, 0.0827], ["O", "4e", 0, 0.912, 0.25], ["O", "8f", 0.0533, 0.1895, 0.0347], ["O", "8f", 0.1008, 0.1044, 0.3742], ["O", "8f", 0.2469, 0.0958, 0.9637], ["H", "8f", 0.0098, 0.1691, 0.4309], ["H", "8f", 0.0377, 0.2862, 0.9947], ["H", "8f", 0.0504, 0.1697, 0.7245], ["H", "8f", 0.0679, 0.0361, 0.3271], ["H", "8f", 0.138, 0.2117, 0.3534], ["H", "8f", 0.1951, 0.016, 0.9303], ["Cl", "8f", 0.0905, 0.4285, 0.8799], ["Cl", "8f", 0.1598, 0.1731, 0.6035], ["Cl", "8f", 0.1778, 0.2818, 0.2048]], "relaxed_in": "r²SCAN+rVV10", "starting_structure": "a calculated one from the Materials Project"}, "values": {"band_gap_eV": 4.96, "gap_type": "indirect, but nearly direct", "valence_top_at": "zone-boundary point k = (0.5, 0.5, 0)", "conduction_bottom_at": "Γ", "least_direct_gap_eV": 4.98, "least_direct_gap_at": "Γ", "band_gap_with_spin_orbit_eV": 4.96, "gap_type_with_spin_orbit": "direct, or nearly so", "least_direct_gap_with_spin_orbit_eV": 4.96}, "ground_state": {"method": "r²SCAN+rVV10", "program": "dft", "energy_above_hull_meV_per_atom": 6, "band_gap_eV": 4.04, "band_gap_with_spin_orbit_eV": 4.04, "magnetic_order": "none"}, "run_times": {"this_property": ["HSE06 single point with band energies, 2 runs (54 atoms, 9 k-points): 34 s (bands at 1 k-point) and 86 s (bands at 5 k-points) on 16 vCPUs (Intel Xeon).", "HSE06+SOC single point with band energies (54 atoms, 9 k-points, bands at 1 k-point): 2.9 min on 32 vCPUs (Intel Xeon).", "Together these used 2.1 vCPU-hours."]}}